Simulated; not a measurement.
{"formula": "In2AsP", "space_group": "I-42d", "property": "point defect", "of": {"defect": "Ni on In's site"}, "method": {"name": "HSE06 supercell at one k-point, with the atoms held where r²SCAN+rVV10 left them after a search in PBEsol, and corrected for its size", "program": "VASP 6.6.1, with our DFT code for the band gap and the permittivities, our DFT code for the step to the valence-band top, and pydefect 0.10.1 for the correction", "known_error": "Twelve levels of V to Ni in five semiconductors, none an oxide or halide, lay 0.2 eV too near the valence band on average and up to 0.75. Any check of this hybrid's levels against measurement, here or in the notes, used r²SCAN's step from the supercell's highest filled level to the valence-band top. None was repeated with the hybrid's own step, which is used here. That step is calculated in our DFT code, and is taken to be the same in VASP."}, "notes": ["Charges from +1 to −3 were calculated, in a supercell of 48 atoms whose images lie 11.2 Å apart. There, at one mean-value k-point, away from Γ, VASP relaxed 20 defect structures with PBEsol, and then, with r²SCAN+rVV10, the best at each charge that the defect held. A relaxation stops, often at its first step in the second functional, once it is predicted to gain under 4 meV more in the first or 8 meV in the second, and that gain is counted. One that runs out of steps may have up to 50 meV left. The size correction (after Kumagai and Oba) uses a static permittivity of 13.9.", "Where Ni has a partly filled d or f shell, its levels are less sure, since its structures and spins are r²SCAN's, and a hybrid too can misplace such a shell.", "Only the nearest neighbours are listed, so longer bonds may be left out."], "caution": "Some of these results are doubtful; see the notes after them.", "structure": {"cell": {"a": 5.984, "c": 11.958}, "sites": [["In", "8d", 0.2606, 0.25, 0.125], ["As", "4a", 0, 0, 0], ["P", "4b", 0, 0, 0.5]], "relaxed_in": "r²SCAN+rVV10", "starting_structure": "a calculated one from the Alexandria database"}, "values": {"host_band_gap_eV": 0.91, "stable_charges": [0, -1], "transition_levels": [{"charges": "0/-1", "above_valence_band_eV": null, "below_conduction_band_eV": null}]}, "ground_state": {"method": "r²SCAN+rVV10", "program": "our DFT code", "energy_above_hull_meV_per_atom": 2, "magnetic_order": "none"}, "notes_on_the_results": {"notes": ["VASP then ran HSE06 on four of the defect's structures and on the perfect cell, with the atoms held. Those are the states that were stable in r²SCAN or might become so, and the hybrid hasn't tested any other charge. The valence-band top is the perfect cell's highest level, moved by HSE06's own step from its k-point to the true top, and the gap of 0.9 eV is HSE06's by our DFT code. The step from the perfect cell's highest filled level to the valence-band top is 0.19 eV, by two HSE06 runs in our DFT code on r²SCAN+rVV10's structures: the perfect supercell at its one k-point, and the crystal's own cell on a k-mesh. Having only one k-point shifts that level, usually downwards through the exact exchange, and counting the step from it cancels that error.", "A carrier is widely spread in the hybrid. In so small a cell its exchange with itself and the size correction then make its level too deep, so that isn't settled. In our tests such acceptors came out 0.15 to 0.35 eV deeper than measured.", "As the Fermi level rises through the gap, the defect's charge goes from 0 to −1. (0/−1) isn't settled, and came out 0.17 eV above the valence-band top and 0.74 eV below the conduction-band bottom. No positive state was found to be stable in the gap.", "Counting from the valence-band top, the study from r²SCAN+rVV10's energies, in the same gap, has (0/−1) at 0.47 eV.", "At a charge of −1, with two unpaired electrons and 82% of the atoms' spin on one Ni, it has 2 P at 2.27 Å and 2 As at 2.39 to 2.42 Å, where In had 2 P at 2.55 Å and 2 As at 2.63 Å. At a charge of 0, with three unpaired electrons and 61% of the atoms' spin on one Ni, it has 2 P at 2.24 Å and 2 As at 2.37 Å, where In had 2 P at 2.55 Å and 2 As at 2.63 Å.", "In HSE06 some of the charge is in a band at a charge of +1, so that state is left out.", "At a charge of 0 a carrier has a wide orbital, which in so small a cell gains up to 0.10 eV too much by exchange with itself, so it may be bound that much less.", "The remaining notes are on the crystal's structure and ground state.", "At its size, the gap in r²SCAN+rVV10 is typically 20 to 40% too narrow, by our tests, and can be under half the real one."]}, "run_times": {"this_property": ["Our DFT code, r²SCAN single point, 2 runs (8 atoms): 8 s (75 k-points) and 11 s (200 k-points) on 4 vCPUs (AMD EPYC).", "Our DFT code, r²SCAN single point with band energies, 3 runs (8 atoms): from 8 s (147 k-points, bands at 3 k-points) to 22 s (147 k-points, bands at 70 k-points) on 4 vCPUs (AMD EPYC), summing to 42 s.", "Our DFT code, HSE06 single point (8 atoms, 75 k-points): 27 s on 16 vCPUs (AMD EPYC).", "Our DFT code, r²SCAN DFPT Γ-point phonons, permittivity and Born charges with their ground state (8 atoms, 200 k-points, further k-points of its own for the field's response): 44 s on 16 vCPUs (AMD EPYC).", "pydefect, finite-size charge corrections, 24 runs: 2 to 3 s each on 4 vCPUs, summing to 54 s.", "Our DFT code, HSE06 single point of the perfect supercell for the step to the valence-band top (48 atoms, 1 k-point): 12 s on 16 vCPUs (Intel Xeon).", "Our DFT code, HSE06 single point with band edges for the step to the valence-band top (8 atoms, 125 k-points): 11 s on 16 vCPUs (Intel Xeon).", "Its runs, timed or not, include those on the perfect crystal, and the semilocal search for the defect's structures."]}}